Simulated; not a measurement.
{"formula": "W3MoTe2Se2S4", "space_group": "P3m1", "property": "band gap", "method": {"name": "HSE06, without phonons or spin–orbit coupling, but for the values that name the coupling", "program": "dft", "known_error": "In our tests HSE06 closed several narrow gaps, of up to 0.3 eV, and an optical one of 0.75 eV. A zero can also be false where the real crystal has a lower symmetry."}, "notes": ["The calculation keeps the crystal's symmetry, so it could miss a gap that needs orbitals or charges to order, or atoms to pair."], "caution": "The crystal's structure or ground state is in some doubt; see the notes after the results.", "values": {"band_gap_eV": 0.0, "band_gap_with_spin_orbit_eV": 0.0}, "structure": {"cell": {"a": 3.287, "c": 26.198}, "sites": [["W", "1a", 0, 0, 0], ["W", "1a", 0, 0, 0.4906], ["W", "1b", "1/3", "2/3", 0.7336], ["Mo", "1b", "1/3", "2/3", 0.2562], ["Te", "1b", "1/3", "2/3", 0.0728], ["Te", "1b", "1/3", "2/3", 0.9272], ["Se", "1a", 0, 0, 0.6699], ["Se", "1a", 0, 0, 0.7974], ["S", "1a", 0, 0, 0.1981], ["S", "1a", 0, 0, 0.3142], ["S", "1b", "1/3", "2/3", 0.4324], ["S", "1b", "1/3", "2/3", 0.5488]], "relaxed_in": "r²SCAN+rVV10", "starting_structure": "a calculated one from the Alexandria database"}, "ground_state": {"method": "r²SCAN+rVV10", "program": "dft", "energy_above_hull_meV_per_atom": 95, "band_gap_eV": 0.0, "band_gap_with_spin_orbit_eV": 0.0, "magnetic_order": "none"}, "notes_on_the_results": {"notes": ["The valence and conduction bands overlap, by at least 0.07 eV.", "When HSE06 is made self-consistent with spin–orbit coupling, any gap is still under 0.05 eV.", "The remaining notes are on the crystal's structure and ground state.", "Another structure of this formula, one from the Materials Project in space group P3m1 too but with its atoms arranged differently, lies 35 meV per atom below the crystal.", "The ground state's bands, in r²SCAN+rVV10, touch or overlap only slightly, and that functional can close a real gap.", "Spin–orbit coupling takes the ground state's density of states at the Fermi level from 0.06 to 0.08 per eV per atom."]}, "run_times": {"this_property": ["HSE06 single point with band energies (12 atoms, 64 k-points, bands at 4 k-points): 49 s on 16 vCPUs (AMD EPYC).", "HSE06 single point (12 atoms, 64 k-points): 18 s on 16 vCPUs (AMD EPYC).", "HSE06+SOC single point with band energies (12 atoms, 64 k-points, bands at 2 k-points): 6.5 min on 32 vCPUs (Intel Xeon).", "Together these used 3.8 vCPU-hours."]}}